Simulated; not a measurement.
{"material": "AlN with Zr on 6.25% of the cation sites and compensating vacancies on 2.08% of the cation sites, as a (0001) film at -1% biaxial strain", "series": ["AlN with 3 X on cation sites and 1 cation vacancy, in a cell of 48 formula units, as a film at -1% strain: the element X changes", "AlN with 3 Zr on cation sites and 1 cation vacancy, in a cell of 48 formula units, as a film: the strain changes"], "method": "Plane-wave PAW DFT in our DFT code, with static nuclei, in a neutral periodic cell of 48 formula units, Al44Zr3N48. Structures were searched with the learned potential PET-MAD, which also proposed the steps, and relaxed on r²SCAN+rVV10's forces at the k-point (¼, ¼, ¼). Values in r²SCAN, PBEsol and LDA are each relaxed again in that functional, on its own lattice, and HSE06's are single points on the r²SCAN+rVV10 structures. Energies, gaps and charges are taken on four k-points that include Γ, after a search for lower electronic states, which also tries spin in the main method, and in the others if the gap is narrow. A gap is between the last filled and the first empty level there, a defect's included. The smooth cutoff is centred at 570 eV, or 510 eV in HSE06. The film is a bulk cell with no surfaces, whose plane is held at this strain from the same composition's stress-free wurtzite phase (positive is tensile). Its height is free. The cations are in one fixed quasi-random arrangement. Coordinations are Hoppe's effective ones, with their weighted bond lengths. PET-MAD tried each compensating vacancy or guest anion on each site in turn, separately in each stress-free phase. The layered structure is the wurtzite's own cell, relaxed with each column's mean buckling held at zero, so it needn't be a minimum. Two cells' levels are lined up by the mean electrostatic potential at their N atoms. There is no vibrational, surface or interface energy.", "known_errors": ["The checks against measurements give mean differences, for r²SCAN+rVV10 unless another method is named. Our marks were set beforehand. A value's is in brackets, and changes between compositions or stresses have to be within 50% of their size, with 80% going the right way.", "The lattice constant a, against AlScN and GaScN films: 0.8% off on 13 values (mark 1%); the changes are 31% off; 9 of 9 go the right way. This met our marks.", "The ratio c/a, against AlScN, AlBN, GaScN and ZnMgO films: 0.9% off on 20 values (mark 1.5%); the changes are 33% off; 12 of 12 go the right way. This met our marks.", "The HSE06 gap, against AlScN, AlBN, AlYN and ZnMgO films: 12% off on 13 values (mark 10%); the changes are 39% off; 7 of 8 go the right way. This missed our marks.", "The dopant's share past which rock salt is lower than wurtzite, against where it first appears in films: 33% off on 4 values (mark 25%). This missed our marks. It's 49% against 35 to 40% in AlScN, 37% against 58% in ZnMgO, and 19% against 30% in AlCrN.", "Other dopants weren't checked, nor the effects of vacancies or strain.", "VASP's r²SCAN+rVV10 differs by 1% on 7 energies (of 339 meV per formula unit on average).", "In undoped crystals, on 33 energies (of 350 meV per formula unit on average), the differences from the RPA are 3% for r²SCAN+rVV10, 5% for r²SCAN, 9% for PBEsol, 6% for LDA and 4% for HSE06.", "A doped cell's stress-free phases are searched twice, the second time harder. So a lower form may remain.", "Another quasi-random arrangement of the dopants changed 36 energies between phases by 5% on average, and 27 meV per formula unit at most."], "energy_over_the_wurtzite_phase_meV_per_formula_unit": {"layered hexagonal (held flat)": {"r²SCAN+rVV10": 397.5, "r²SCAN": 402.1, "PBEsol": 358.6, "LDA": 365.8, "HSE06": 391.5, "methods_agree_on_the_sign": "yes"}}, "lowest_of_these": {"r²SCAN+rVV10": "wurtzite", "r²SCAN": "wurtzite", "PBEsol": "wurtzite", "LDA": "wurtzite", "HSE06": "wurtzite"}, "changes": {"from": "AlN with Zr on 6.25% of the cation sites and compensating vacancies on 2.08% of the cation sites, as a (0001) film at 0% biaxial strain", "the layered hexagonal (held flat) phase's energy over the wurtzite phase's, in meV per formula unit": {"r²SCAN+rVV10": 69.9, "r²SCAN": 68.5, "PBEsol": 68.2, "LDA": 71.2, "HSE06": 68.9, "methods_agree_on_the_sign": "yes"}, "the wurtzite phase's gap, in eV": {"r²SCAN+rVV10": -0.01, "r²SCAN": -0.01, "PBEsol": -0.02, "LDA": -0.02, "HSE06": -0.01, "methods_agree_on_the_sign": "too close to tell"}, "the wurtzite phase's last filled and first empty levels, in eV": {"HSE06": [0.02, 0.0]}}, "phases": {"wurtzite": {"search": "PET-MAD relaxed 17 starts, of which 17 kept this phase, and r²SCAN+rVV10 refined 1.", "r²SCAN+rVV10": {"a_A": 3.117, "c_A": 4.991, "c_over_a": 1.601, "mean_u": 0.3843, "least_and_most_buckling_of_a_column_A": [0.39, 0.64], "volume_per_cation_site_A3": 21.0, "by_element": {"Al": {"coordination": 4.0, "bond_A": 1.883, "bader_charge_e": 2.5}, "Zr": {"coordination": 3.9, "bond_A": 2.044, "bader_charge_e": 2.3}, "N": {"coordination": 3.9, "bond_A": 1.889, "bader_charge_e": -2.44}}, "mean_stress_in_the_plane_GPa": -4.5}, "r²SCAN": {"a_A": 3.121, "c_A": 4.999}, "PBEsol": {"a_A": 3.126, "c_A": 4.997}, "LDA": {"a_A": 3.102, "c_A": 4.956}, "gap_eV": {"r²SCAN+rVV10": 2.85, "r²SCAN": 2.86, "PBEsol": 2.41, "LDA": 2.39, "HSE06": 3.7}, "lowest_sites_found": [{"what": "cation vacancy", "bonded_sites": ["N", "N", "N", "N"], "nearest_dopant_A": 3.1}]}, "layered hexagonal (held flat)": {"r²SCAN+rVV10": {"a_A": 3.117, "c_A": 4.501, "c_over_a": 1.444, "mean_u": 0.5, "least_and_most_buckling_of_a_column_A": [0.0, 0.0], "volume_per_cation_site_A3": 18.94, "by_element": {"Al": {"coordination": 3.4, "bond_A": 1.813, "bader_charge_e": 2.52}, "Zr": {"coordination": 4.1, "bond_A": 2.012, "bader_charge_e": 2.31}, "N": {"coordination": 3.3, "bond_A": 1.821, "bader_charge_e": -2.46}}, "mean_stress_in_the_plane_GPa": -35.2}, "r²SCAN": {"a_A": 3.121, "c_A": 4.52}, "PBEsol": {"a_A": 3.126, "c_A": 4.492}, "LDA": {"a_A": 3.102, "c_A": 4.441}, "gap_eV": {"r²SCAN+rVV10": 2.81, "r²SCAN": 2.84, "PBEsol": 2.35, "LDA": 2.32, "HSE06": 3.58}, "last_filled_and_first_empty_levels'_shifts_from_the_wurtzite_phase_eV": {"HSE06": [0.26, 0.14]}}}, "r²SCAN+rVV10_structure_of_the_wurtzite_phase": {"cell_A": [[9.352, 0.0, 0.0], [0.0, 10.799, 0.0], [0.0, 0.0, 9.982]], "fractional_positions": {"Al": "0.0007 0.0034 0.0014; 0.1638 0.2542 0.0004; 0.0014 0.1666 0.2506; 0.1640 0.4183 0.2496; 0.9954 0.0004 0.5016; 0.1630 0.2566 0.5028; 0.9992 0.1690 0.7529; 0.1624 0.4195 0.7563; 0.9930 0.4994 0.9991; 0.1655 0.7474 0.0007; 0.0038 0.6648 0.2513; 0.1612 0.9128 0.2447; 0.9989 0.4990 0.5014; 0.1622 0.7451 0.5018; 0.0001 0.6660 0.7494; 0.1618 0.9157 0.7571; 0.3305 0.0011 0.0044; 0.5004 0.2497 0.0045; 0.3293 0.1705 0.2456; 0.4958 0.4097 0.2547; 0.5034 0.2500 0.4989; 0.3303 0.1658 0.7592; 0.3326 0.5007 0.0045; 0.4936 0.7548 0.9929; 0.3285 0.6667 0.2522; 0.5015 0.9170 0.2454; 0.3295 0.5020 0.4984; 0.5065 0.7438 0.5020; 0.3297 0.6710 0.7503; 0.5030 0.9154 0.7551; 0.6682 0.0004 0.9997; 0.8334 0.2535 0.9988; 0.6681 0.1652 0.2491; 0.8373 0.4080 0.2502; 0.6725 0.9989 0.5008; 0.8341 0.2486 0.5015; 0.6701 0.1617 0.7528; 0.8397 0.4178 0.7551; 0.8412 0.7569 0.9931; 0.8371 0.9194 0.2501; 0.6740 0.5020 0.4895; 0.8324 0.7493 0.5008; 0.6735 0.6699 0.7648; 0.8359 0.9179 0.7504", "Zr": "0.3319 0.9993 0.4947; 0.5053 0.4185 0.7505; 0.6678 0.6566 0.2088", "N": "0.0015 0.0024 0.1910; 0.1643 0.2526 0.1910; 0.0025 0.1657 0.4423; 0.1651 0.4191 0.4397; 0.0017 0.0022 0.6910; 0.1680 0.2519 0.6935; 0.0021 0.1658 0.9414; 0.1658 0.4205 0.9450; 0.9977 0.5005 0.1917; 0.1662 0.7475 0.1906; 0.9980 0.6645 0.4414; 0.1522 0.9086 0.4355; 0.0027 0.5015 0.6891; 0.1649 0.7535 0.6906; 0.0018 0.6672 0.9380; 0.1658 0.9154 0.9464; 0.3303 0.0007 0.2004; 0.4987 0.2447 0.1945; 0.3309 0.1801 0.4365; 0.4985 0.4169 0.4520; 0.3311 0.9978 0.7013; 0.4995 0.2334 0.6875; 0.3300 0.1654 0.9475; 0.4810 0.4075 0.9443; 0.3333 0.5005 0.1966; 0.4807 0.7565 0.1837; 0.3334 0.6694 0.4424; 0.5131 0.9094 0.4365; 0.3207 0.5079 0.6872; 0.5017 0.7493 0.6941; 0.3310 0.6669 0.9390; 0.4967 0.9227 0.9431; 0.6681 0.9978 0.1901; 0.8355 0.2437 0.1909; 0.6671 0.1643 0.4402; 0.8389 0.4116 0.4419; 0.6676 0.9969 0.6906; 0.8317 0.2484 0.6900; 0.6658 0.1660 0.9420; 0.8483 0.4080 0.9348; 0.6659 0.4779 0.2176; 0.8536 0.7586 0.1845; 0.6697 0.6684 0.4350; 0.8345 0.9163 0.4405; 0.6852 0.5114 0.6841; 0.8358 0.7530 0.6922; 0.6676 0.6869 0.9537; 0.8370 0.9233 0.9389"}}, "run_times": ["one phase's search with PET-MAD, and its r²SCAN+rVV10 relaxations in our DFT code, 2 runs (95 atoms): 582 to 1,042 s each on 4 vCPUs (AMD EPYC).", "one phase's r²SCAN+rVV10 relaxations in our DFT code as a clamped film, with starts and steps from PET-MAD (95 atoms): 170 s on 8 vCPUs (Intel Xeon).", "one route's r²SCAN+rVV10 relaxations and elastic bands in our DFT code, with starts and steps from PET-MAD (95 atoms): 691 s on 8 vCPUs (AMD EPYC 9755).", "r²SCAN+rVV10 single points in our DFT code, with a search for lower electronic states and Bader charges (95 atoms): 316 s on 8 vCPUs (AMD EPYC 9755).", "the phases, bands and saddle relaxed again in r²SCAN, in our DFT code, with steps from PET-MAD (95 atoms): 369 s on 8 vCPUs (AMD EPYC 9755).", "r²SCAN single points in our DFT code, with a search for lower electronic states (95 atoms): 199 s on 8 vCPUs (AMD EPYC 9755).", "the phases, bands and saddle relaxed again in PBEsol, in our DFT code, with steps from PET-MAD (95 atoms): 277 s on 8 vCPUs (AMD EPYC 9755).", "PBEsol single points in our DFT code, with a search for lower electronic states (95 atoms): 35 s on 8 vCPUs (AMD EPYC 9755).", "the phases, bands and saddle relaxed again in LDA, in our DFT code, with steps from PET-MAD (95 atoms): 335 s on 8 vCPUs (AMD EPYC 9755).", "LDA single points in our DFT code, with a search for lower electronic states (95 atoms): 29 s on 8 vCPUs (AMD EPYC 9755).", "HSE06 single points in our DFT code, with a search for lower electronic states (95 atoms): 22 s on one H100."]}